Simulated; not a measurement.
{"formula": "La2RuPt3Ga4", "space_group": "P-4m2", "property": "optical response and colour of a metal", "method": {"name": "r²SCAN", "program": "dft", "known_error": "In our tests on 21 metals, its reflectance near 633 nm missed the measured one by 4 percentage points in the median, but by 19 to 28 in copper, TiN and AuAl₂, and in an earlier test by 38 in VN."}, "notes": ["The spectrum is that of independent particles, without local fields or spin–orbit coupling. The free electrons' damping isn't calculated, but taken as 0.1 eV. The transitions between bands are smeared by 0.1 eV, and their lifetimes, which would smooth peaks and dips, are left out.", "A reflectance is a flat surface's at normal incidence, and the colour is that of its mirror reflection in daylight. They and ε are means over polarisations. The film is free-standing and has that mean ε, and the sunlight is AM1.5G. The sphere is far smaller than the wavelength, and a value for a range is a mean over photon energy.", "r²SCAN misplaces the f levels of La, so the transitions from or to them are unreliable.", "The lowest plasmon is taken as the first energy at which ε₁ rises through zero with an ε₂ under 2, or under 5 if that zero is sharp. The strongest peak of energy loss can lie far higher. Over 8 eV ε₁ often grazes zero, so the plasmon can be many eV wide, and another zero could have counted. Its energy hasn't been tested against measurement."], "values": {"unscreened_plasma_energy_of_free_electrons_eV": 3.84, "least_unscreened_plasma_energy_over_polarisations_eV": 2.78, "polarisation_of_plasmon_and_onset": "across c", "lowest_plasmon_eV": 13.45, "interband_onset_eV": null, "reflectance_percent": {"450 nm": 52, "550 nm": 55, "633 nm": 56, "650 nm": 57}, "permittivity_at_633_nm": {"ε1": -3.0, "ε2": 18}, "interband_ε2": {"0.5 eV": 54, "0.75 eV": 43, "1 eV": 39, "1.25 eV": 31, "1.5 eV": 22, "2 eV": 18, "3 eV": 9.1, "5 eV": 7.0}, "plasmonic_quality_−ε1/ε2_at_633_nm": 0.16, "colour_CIELAB": {"L*": 79, "a*": -3, "b*": 3, "C*": 4}, "sunlight_absorbed_by_an_opaque_piece_percent": 41, "daylight_through_a_10_nm_film_percent": 25, "width_of_hyperbolic_range_eV": 0.0, "absorption_of_a_small_sphere_in_water_um2_per_um3": {"400 to 700 nm": 19, "700 to 1350 nm": 5.4}, "mean_interband_ε2_from_800_to_2500_nm": 36}, "structure": {"cell": {"a": 4.359, "c": 10.151}, "sites": [["La", "2g", 0, 0.5, 0.2421], ["Ru", "1a", 0, 0, 0], ["Pt", "1b", 0.5, 0.5, 0], ["Pt", "2g", 0, 0.5, 0.63], ["Ga", "1c", 0.5, 0.5, 0.5], ["Ga", "1d", 0, 0, 0.5], ["Ga", "2g", 0, 0.5, 0.8776]], "relaxed_in": "r²SCAN", "starting_structure": "a calculated one from the Alexandria database"}, "ground_state": {"method": "r²SCAN", "program": "dft", "energy_above_hull_meV_per_atom": 0, "magnetic_order": "none"}, "notes_on_the_results": {"notes": ["The free electrons' plasma energy is 3.84 eV (4.3 across c and 2.8 along c). The plasmon is given for light polarised across c, where the crystal conducts best. That polarisation's ε₁ first rises through zero at 3.40 eV, but with an ε₂ of 8.8 that is too damped to count as a plasmon. The lowest zero that is sharp, or has little loss, is the plasmon at 13.45 eV.", "For light polarised across c, the ε₂ of the transitions between bands is already over 1 at 0.3 eV, the lowest energy that is looked at, so no onset is given. A clear window, in which it stays under 1 just above the plasmon, is looked for only where the plasmon lies under 5 eV.", "The absorption of a small sphere of it in water has no strong, clear peak between 0.5 and 5 eV, but rises to 67 μm² per μm³ by 5 eV. The sphere's plasmon needs ε₁ near −3.5 and a small ε₂.", "From 5.37 eV to 6.62 eV, ε₁ is negative for one polarisation and positive for another, and that is the widest of several such stretches. But to count as hyperbolic it has to be larger in size than ε₂ in both, and no such range is 0.05 eV wide. Within that stretch it comes nearest at 6.38 eV, where ε is 1.2 + 6.4i across c and −1.0 + 5.6i along c."]}, "run_times": {"this_property": ["r²SCAN single point with independent-particle optics (10 atoms, 294 k-points, 147-point k-mesh for the optics, 175 bands, k·p interpolation between the k-points): 71 s on 4 vCPUs (AMD EPYC)."]}}